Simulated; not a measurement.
{"formula": "In3GaSb4", "space_group": "P-43m", "property": "Raman spectrum", "method": {"name": "harmonic modes at Γ, from force constants by displacements in r²SCAN+rVV10, and Born charges and Raman tensors by perturbation theory in r²SCAN, with Placzek's formula for a powder's areas at 532 nm and 300 K, off resonance", "program": "The DFT code, with our own scripts for the modes, their symmetries and their areas", "known_error": "In our tests on 40 insulators, half of 110 measured Raman lines were met within 1.4%, and nine in ten within 7%."}, "notes": ["Strongest means of largest area. Widths aren't calculated, and a narrow line may stand taller.", "Only a few kinds of bond are examined in naming a mode's motion, so it may also stretch others.", "The values leave out spin–orbit coupling.", "The remaining notes are on the crystal's structure and ground state.", "With spin–orbit coupling a gap in r²SCAN+rVV10 is usually too narrow, so it needn't be nearer the real one than the gap without."], "caution": "Some of these results are doubtful; see the notes after them.", "structure": {"cell": {"a": 6.418}, "sites": [["In", "3c", 0, 0.5, 0.5], ["Ga", "1a", 0, 0, 0], ["Sb", "4e", 0.2409, 0.2409, 0.2409]], "relaxed_in": "r²SCAN+rVV10", "starting_structure": "an ordered model of a disordered alloy, made by putting other elements into a structure from the Materials Project or the Crystallography Open Database and relaxing it with the learned potential PET-OMat"}, "values": {"lines_allowed_by_symmetry": 6, "strongest_line_cm-1": null, "strongest_line_percent_of_area": null, "strongest_line_efficiency_1e-9_per_cm_per_sr": null, "total_efficiency_1e-9_per_cm_per_sr": null, "lines": [{"frequency_cm-1": 45, "symmetry": "T2", "area_percent_of_strongest": null, "kinetic_energy_and_motion": "Sb 48%, In 33%, Ga 19%"}, {"frequency_cm-1": 145, "symmetry": "A1", "area_percent_of_strongest": null, "kinetic_energy_and_motion": "Sb 100%"}, {"frequency_cm-1": 151, "symmetry": "E", "area_percent_of_strongest": null, "kinetic_energy_and_motion": "Sb 100%"}, {"frequency_cm-1": 162, "symmetry": "T2", "area_percent_of_strongest": null, "kinetic_energy_and_motion": "In 81%; stretches In–Sb"}, {"frequency_cm-1": 177, "symmetry": "T2", "area_percent_of_strongest": null, "kinetic_energy_and_motion": "Sb 52%, In 43%; stretches In–Sb"}, {"frequency_cm-1": 198, "symmetry": "T2", "area_percent_of_strongest": null, "kinetic_energy_and_motion": "Ga 61%, Sb 34%; stretches Ga–Sb"}], "optical_modes_by_where_symmetry_allows_them": {"Raman": "A1 + E", "Raman and infrared": "4T2", "neither Raman nor infrared": "2T1"}, "mean_electronic_permittivity": null}, "ground_state": {"method": "r²SCAN+rVV10", "program": "dft", "energy_above_hull_meV_per_atom": 12, "magnetic_order": "none"}, "notes_on_the_results": {"notes": ["In r²SCAN+rVV10 the crystal has almost no gap, so any laser would be in resonance.", "In r²SCAN+rVV10 the least direct gap is only 0.11 eV, under our limit of 0.3 eV, below which the response to a field may not be converged.", "In r²SCAN+rVV10 the least direct gap is only 0.11 eV, under our limit of 0.7 eV, below which a response of third order depends strongly on the gap, and may not be converged. So the lines' areas, the permittivity and any longitudinal frequency are unsettled, and nothing that rests on them counts as a value.", "Its lines under 50 cm⁻¹ aren't counted among the strongest, in the shares or in the efficiencies. They lie close to the laser's own line, and their areas go nearly as the inverse square of an unsure frequency. As calculated, and in percent of the strongest line above 50 cm⁻¹, the area is 15 at 45 cm⁻¹.", "By the unsettled areas, the line of largest area above 50 cm⁻¹, at 198 cm⁻¹ and of symmetry T2, has an efficiency of 293958 × 10⁻⁹ per cm and steradian, and 59% of the area of all the transverse lines above 50 cm⁻¹. Together, they have 498478 × 10⁻⁹ per cm and steradian.", "With a least direct gap of only 0.11 eV in r²SCAN+rVV10, the Raman strengths are rough, and in our test a gap of 1.2 eV gave ZnO the wrong strongest line. They grow fast as a gap narrows, so any error in the gap shows in them, and a laser of 2.33 eV that is near the real gap, or above it, gives other strengths, by resonance.", "Polar modes are given at their transverse frequencies, with only the Raman area that is scattered within about 15 cm⁻¹ of those. Their longitudinal and oblique waves scatter at other frequencies, up to 205 cm⁻¹, and are left out of the lines, the total and the shares.", "A separate calculation of its harmonic spectrum, by frozen waves, found no imaginary mode at its own wavevectors.", "The remaining notes are on the crystal's structure and ground state.", "Another structure of this formula, one from Alexandria in space group I-42m, lies 7 meV per atom below the crystal.", "In r²SCAN+rVV10, a gap as narrow as this crystal's is often half the real one, or less."]}, "run_times": {"this_property": ["r²SCAN+rVV10 finite-difference Γ-point phonons with their ground state, 2 runs (8 atoms): 36 s (128 k-points) and 1.7 min (9×9×9 k-mesh) on 16 vCPUs (AMD EPYC).", "r²SCAN DFPT permittivity and Born charges with their ground state (8 atoms, 128 k-points, 686-point k-mesh for the density and further k-points of its own for the field's response): 86 s on 4 vCPUs (AMD EPYC 9R45).", "r²SCAN DFPT Raman tensors and χ⁽²⁾ with their ground state (8 atoms, 4×4×4 k-mesh, 8×8×8 k-mesh for the density and further k-points of its own for the field's response): 12 min on 16 vCPUs (AMD EPYC).", "Together these used 4.0 vCPU-hours."]}}